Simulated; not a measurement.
{"formula": "SrZrSiO5", "space_group": "C2/c", "property": "refractive index and optical absorption", "method": {"name": "r²SCAN by independent particles, moved to HSE06's gap, without excitons, local fields, phonons or spin–orbit coupling", "program": "dft", "known_error": "In our tests on 54 crystals with direct gaps over 1.2 eV, it missed the refractive index measured below the gap by 3% on average, while Abbe numbers were about a quarter too high, and absorption near the edge was often only half the measured."}, "notes": ["The onsets share the error of HSE06's gap. In our tests on 19 crystals other than halides to which it gave over 6 eV, HSE06 missed the measured gap, mostly an edge of absorption, by 0.65 eV on average, and was usually too narrow.", "The remaining notes are on the crystal's structure and ground state.", "The gap in r²SCAN is typically 20 to 30% too narrow, by our tests."], "structure": {"cell": {"a": 6.883, "b": 9.187, "c": 7.451, "beta": 113.41}, "sites": [["Sr", "4e", 0, 0.3348, 0.25], ["Zr", "4a", 0, 0, 0], ["Si", "4e", 0, 0.683, 0.25], ["O", "4e", 0, 0.078, 0.25], ["O", "8f", 0.0968, 0.2138, 0.6245], ["O", "8f", 0.1792, 0.4264, 0.9017]], "relaxed_in": "r²SCAN", "starting_structure": "a calculated one from the Alexandria database"}, "values": {"refractive_index_at_long_wavelengths": 1.8, "electronic_permittivity": 3.23, "refractive_index_at_589_nm": 1.82, "refractive_index_at_589_nm_by_polarisation": {"nearly perpendicular to the bc plane": 1.78, "along b": 1.82, "at 6° from c": 1.87}, "birefringence_at_long_wavelengths": 0.077, "birefringence_at_589_nm": 0.083, "abbe_number": 48, "onset_of_direct_absorption_at_1_per_μm_eV": 6.37, "onset_above_band_gap_eV": 0.27, "onset_of_direct_absorption_at_10_per_μm_eV": 6.69, "direct_absorption_at_589_nm_per_μm": 0, "efficiency_of_an_ideal_solar_cell_0.5_μm_thick_by_direct_absorption_percent": 0.0}, "ground_state": {"method": "r²SCAN", "program": "dft", "energy_above_hull_meV_per_atom": 18, "magnetic_order": "none"}, "notes_on_the_results": {"notes": ["Every transition is moved up by 1.17 eV, which makes the least direct gap 6.14 eV, as in HSE06. The band gap in HSE06 is 6.10 eV, and without phonons nothing is absorbed between the two.", "The transition across r²SCAN's least direct gap, at Γ, is weak: its Kane energy 2|p|²/m is 0.06 eV, as a mean over polarisations. The first transition at that point whose mean Kane energy is 1 eV or more lies 0.55 eV higher.", "Some polarisation reaches 1 per μm at 6.27 eV, and at 6.53 eV all of them do, a spread of 0.26 eV. The first polarisation lies at 10° from a and the last along b, 90° apart.", "Up to 13 eV, the mean ε₂, smoothed, has peaks of 4.5 at 7.4 eV and 4.1 at 11.3 eV."]}, "run_times": {"this_property": ["HSE06 single point with band energies (16 atoms, 24 k-points, bands at 3 k-points): 19 s on 16 vCPUs (AMD EPYC).", "r²SCAN single point with independent-particle optics, 2 runs (16 atoms, 84 k-points): 21 s (1 k-point for the optics, 51 empty bands) and 4.6 min (68 empty bands) on 4 vCPUs (AMD EPYC).", "Together these used 25 vCPU-minutes."]}}